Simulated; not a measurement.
{"formula": "FeAl2O4", "space_group": "I4_1/amd", "property": "dielectric response", "method": {"name": "r²SCAN+U (U = 2.5 eV on Fe) finite displacements for the vibrations and the Born charges, by forces and Berry phases, and HSE06 perturbation theory for the electronic permittivity, at 0 K, in its magnetic order", "program": "dft", "known_error": "In our tests of this method on magnetic insulators in which HSE06 gave a value, most of them with a U, the electronic permittivity was typically 5% from the measured one (12 crystals, whose mean errors reached 10%), and the static one typically 7% (15, many measured at room temperature, whose mean errors reached 21%)."}, "notes": ["Perturbation theory here doesn't take r²SCAN with spin, so the electronic permittivity is HSE06's, on the same structure.", "The indices and the reflectance, at normal incidence, hold well below the gap and above the vibrations, and the polarisability is by Clausius and Mossotti's relation. A single permittivity is a mean over directions, and the single index and the reflectance follow from the mean electronic permittivity. The principal indices are listed lowest first, and the birefringence is their spread.", "Tensors have x along a and y in the plane of a and b, and a Born tensor is that of the atom at its site's listed position, with a row for each direction of the field.", "The listed frequencies are harmonic, at Γ and transverse, with each degenerate set given once. Stability away from Γ wasn't calculated.", "The remaining notes are on the crystal's structure and ground state.", "In our tests on oxides, the gap in r²SCAN with a U missed measured ones by 0.5 eV on average, and was about as often too wide as too narrow.", "r²SCAN+U can choose the wrong magnetic order, or give one to a crystal that really has none.", "With a U, an order of the d orbitals can distort a crystal far more than it really does."], "caution": "The crystal's structure or ground state is in some doubt; see the notes after the results.", "values": {"static_permittivity": 11.2, "electronic_permittivity": 3.33, "ionic_permittivity": 7.83, "refractive_index": 1.83, "principal_refractive_indices": [1.795, 1.84, 1.84], "birefringence": 0.045, "reflectance_below_the_gap": 0.085, "electronic_polarisability_Å3_per_formula_unit": 7.07, "static_permittivity_tensor": [[12.5, 0, 0], [0, 12.5, 0], [0, 0, 8.45]], "electronic_permittivity_tensor": [[3.39, 0, 0], [0, 3.39, 0], [0, 0, 3.22]], "born_charges_e": [{"site": "Fe", "mean": 2.3, "tensor": [[2.44, 0, 0], [0, 2.44, 0], [0, 0, 2.01]]}, {"site": "Al", "mean": 3.03, "tensor": [[3.05, 0, 0], [0, 3.07, -0.05], [0, -0.2, 2.97]]}, {"site": "O", "mean": -2.09, "tensor": [[-1.94, 0, 0], [0, -2.34, -0.29], [0, -0.18, -1.99]]}], "infrared_active_frequencies_cm-1": [181, 252, 255, 434, 463, 468, 553, 554, 617, 652], "permittivity_that_each_adds": [2.49, 0.07, 0.0, 0.33, 2.45, 1.42, 0.04, 0.41, 0.41, 0.21], "other_optical_frequencies_cm-1": [176, 216, 260, 335, 341, 386, 388, 405, 412, 465, 469, 522, 584, 584, 650, 651, 651, 771, 784], "highest_polar_longitudinal_frequency_cm-1": 823}, "measured": ["Measured on FeAl2O4 (hercynite, Fd-3m): refractive index 1.835 (at 589 nm)."], "structure": {"origin_choice": 2, "cell": {"a": 5.716, "c": 8.294}, "sites": [["Fe", "4a", 0, 0.75, 0.125], ["Al", "8d", 0, 0, 0.5], ["O", "16h", 0, 0.0284, 0.2682]], "relaxed_in": "r²SCAN+U (U = 2.5 eV on Fe)", "starting_structure": "a calculated one from the Materials Project"}, "ground_state": {"method": "r²SCAN+U", "program": "dft", "energy_above_hull_meV_per_atom": 0, "magnetic_order": "antiferromagnetic"}, "notes_on_the_results": {"notes": ["Of the 7.83 that the ions add to the mean permittivity, 2.49 comes from the vibration at 181 cm⁻¹ (kinetic energy 58% Fe, 25% O and 17% Al), 2.45 from that at 463 cm⁻¹ (58% Al and 40% O) and 1.42 from that at 468 cm⁻¹ (54% Al and 43% O). The polar vibrations' mean frequency, weighted by what each adds and taken over inverse squares, is 280 cm⁻¹.", "The lowest optical vibration's kinetic energy is 96% Fe, and the highest one's 100% O.", "The structure's symmetry forbids piezoelectricity.", "For comparison, the crystal was relaxed again and calculated wholly in PBEsol, with a U of 3.5 eV on Fe. Its volume there is 0.2% larger. That gives a mean electronic permittivity of 3.70 and a static one of 11.1, with the lowest vibration at 176 cm⁻¹. That relaxation, and any run in PBEsol with phonons or Berry phases, count in this record's times, but not in its values.", "The remaining notes are on the crystal's structure and ground state.", "The crystal's relaxation began in space group Fd-3m with 14 atoms in the primitive cell, and didn't keep that symmetry.", "The lowest calculated mixture of competing phases rests on the fitted energy of Fe, with which that metal's compounds are usually off by 0.1 eV for each of its atoms, and seldom by over 0.3. Alloys and other metal-rich compounds of Fe are left out in r²SCAN+U, and one of them might lower the mixture."]}, "run_times": {"this_property": ["r²SCAN+U finite-difference Γ-point phonons with their ground state (14 atoms, 5×5×5 k-mesh, spin-polarised): 4.2 min on 16 vCPUs (AMD EPYC).", "r²SCAN+U single point with Berry-phase polarisation, 6 runs (14 atoms, 5×5×5 k-mesh, spin-polarised): 35 s to 1.7 min each on 4 vCPUs (AMD EPYC), summing to 6.8 min.", "r²SCAN+U single point with Berry-phase polarisation, 3 runs (14 atoms, 5×5×5 k-mesh, spin-polarised): 31 to 40 s each on 16 vCPUs (AMD EPYC), summing to 1.8 min.", "HSE06 single point (14 atoms, 3×3×3 k-mesh, spin-polarised): 32 s on 16 vCPUs (AMD EPYC).", "HSE06 DFPT permittivity and Born charges with their ground state (14 atoms, 3×3×3 k-mesh, spin-polarised): 4.4 min on 16 vCPUs (AMD EPYC).", "PBEsol+U single point, 4 runs (14 atoms, 75 k-points, spin-polarised): from 4 s (light settings) to 6 s on 4 vCPUs (AMD EPYC), summing to 20 s.", "PBEsol+U search for the lowest filling of the orbitals, 2 runs (14 atoms, 16 k-points, spin-polarised, light settings): 4 to 5 s each on 4 vCPUs (AMD EPYC).", "PBEsol+U relaxation (14 atoms, 75 k-points, spin-polarised, 5 steps): 9 s on 4 vCPUs (AMD EPYC).", "PBEsol+U relaxation (14 atoms, 7×7×7 k-mesh, spin-polarised, 2 steps): 9 s on 16 vCPUs (AMD EPYC).", "PBEsol+U single point with band energies, 3 runs (14 atoms, 7×7×7 k-mesh, spin-polarised): from 12 s (bands at 21 k-points) to 22 s (bands at 13 k-points) on 4 vCPUs (AMD EPYC), summing to 49 s.", "PBEsol+U DFPT Γ-point phonons, permittivity and Born charges with their ground state (14 atoms, 5×5×5 k-mesh, 6×6×6 k-mesh for the field's response in a reduced basis, spin-polarised): 2.7 min on 16 vCPUs (AMD EPYC).", "Together these used 4.2 vCPU-hours."]}}